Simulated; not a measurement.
{"formula": "Ca4Ta2O9", "space_group": "P-3c1", "property": "Seebeck coefficient against doping and temperature", "of": {"carriers": "holes"}, "method": {"name": "Boltzmann equation at a constant relaxation time, on r²SCAN's bands with spin–orbit coupling", "program": "The DFT code and BoltzTraP2 26.3.1", "known_error": "In our only tests with gaps over 1 eV in r²SCAN, on three oxides and TiCoSb, whose gaps reach 2.2 eV, it fell short of all 14 measured coefficients, typically by a third. Our checks add no k-points between the lines that a note describes, so a value can occasionally be off by several times what they show, above all where many bands cross near an edge, as in a supercell."}, "notes": ["Each mass is that of one parabolic band with as many holes and the same conductivity or Seebeck coefficient.", "The values without an axis are for grains of all orientations side by side.", "While one sign of carrier conducts, the coefficient depends on how the relaxation time changes with energy, and not on its length. The second set of values has scattering in proportion to the density of states, which in doped crystals missed measurements by more, nearly always falling short, and sometimes had the wrong sign.", "Doping only moves the Fermi level in the static crystal's bands, which is crude at 10²¹ per cm³. Phonon drag and polarons are left out, and whether the crystal can be so doped or so heated isn't calculated.", "The remaining notes are on the crystal's structure and ground state.", "In a wide-gap oxide of Ti, V, Nb, Ta, Mo or W, the gap in r²SCAN is typically 0 to 15% below the measured edge of absorption, by our tests."], "caution": "Some of these results are doubtful; see the notes after them.", "values": {"net_doping_per_cm3": [1e+18, 1e+19, 1e+20, 1e+21], "seebeck_coefficient_microvolt_per_K": {"300 K": [814, 616, 417, 216], "600 K": [837, 638, 440, 238], "900 K": [866, 668, 469, 270]}, "seebeck_coefficient_with_scattering_by_density_of_states_microvolt_per_K": {"300 K": [788, 590, 394, 209], "600 K": [838, 639, 441, 241], "900 K": [864, 665, 467, 267]}, "seebeck_coefficient_by_axis_microvolt_per_K": {"a": {"300 K": [821, 623, 424, 222], "600 K": [830, 631, 432, 229], "900 K": [847, 648, 450, 248]}, "c": {"300 K": [750, 552, 354, 154], "600 K": [903, 705, 508, 322], "900 K": [976, 777, 579, 384]}}, "conductivity_over_relaxation_time_1e18_per_ohm_m_s": {"300 K": [0.0011, 0.011, 0.1, 0.98], "600 K": [0.0007, 0.007, 0.069, 0.66], "900 K": [0.00054, 0.0054, 0.053, 0.51]}, "conductivity_over_relaxation_time_by_axis_1e18_per_ohm_m_s": {"a": {"300 K": [0.0014, 0.014, 0.14, 1.3], "600 K": [0.00094, 0.0094, 0.094, 0.89], "900 K": [0.00068, 0.0068, 0.068, 0.64]}, "c": {"300 K": [0.00033, 0.0033, 0.032, 0.26], "600 K": [0.0002, 0.002, 0.02, 0.19], "900 K": [0.00024, 0.0024, 0.024, 0.25]}}, "fermi_level_below_the_valence_band_top_eV": {"300 K": [-0.19, -0.13, -0.07, -0.01], "600 K": [-0.43, -0.31, -0.19, -0.07], "900 K": [-0.68, -0.5, -0.32, -0.13]}, "conductivity_mass_in_electron_masses": {"300 K": [27, 27, 27, 29], "600 K": [41, 41, 41, 43], "900 K": [53, 53, 53, 55]}, "seebeck_mass_in_electron_masses": {"300 K": [12, 12, 12, 11], "600 K": [7.1, 7.1, 7.1, 6.6], "900 K": [6.0, 6.0, 6.0, 5.8]}, "highest_power_factor_over_relaxation_time_1e10_W_per_m_K2_s": {"300 K": 4.6, "600 K": 3.7, "900 K": 3.7}, "doping_at_that_power_factor_per_cm3": {"300 K": 1e+21, "600 K": 1e+21, "900 K": 1e+21}, "seebeck_coefficient_at_that_power_factor_microvolt_per_K": {"300 K": 216, "600 K": 238, "900 K": 270}, "gap_of_these_bands_eV": 5.03}, "structure": {"cell": {"a": 5.624, "c": 14.736}, "sites": [["Ca", "4d", "1/3", "2/3", 0.0245], ["Ca", "4d", "1/3", "2/3", 0.3051], ["Ta", "4c", 0, 0, 0.1464], ["O", "6f", 0.2617, 0, 0.25], ["O", "12g", 0.0403, 0.3233, 0.911]], "relaxed_in": "r²SCAN", "starting_structure": "a calculated one from the Materials Project"}, "ground_state": {"method": "r²SCAN", "program": "dft", "energy_above_hull_meV_per_atom": 16, "magnetic_order": "none"}, "notes_on_the_results": {"notes": ["The holes are so heavy that they may hop rather than move in bands, which the calculation assumes.", "The bands have a gap of 5.03 eV, against a gap of 5.09 eV without spin–orbit coupling.", "The sums count the calculated bands' states within 1.2 eV of the band edges, with BoltzTraP2's limit on the Fermi function's argument (fd._FD_XMAX) set to 60. For the second set, our script finds the mean squared velocity at each energy in bins of 0.005 meV, on up to eight randomly shifted k-meshes.", "BoltzTraP2 interpolated the bands from 337 k-points that symmetry leaves distinct, and misses further points near the edges by about 1 meV. The crystal's lattice planes lie up to 14.7 Å apart, so each k-point near a band edge was put on a line of 16 across the zone, at right angles to those planes. As a check, the sums were repeated with lines of half as many, and with a Fourier series that is smoother from one line to the next, each time with other random shifts. That changes the given tables of Seebeck coefficients and conductivities by 4% or less, with a coefficient's size taken as at least 86 μV/K and at most 500.", "The highest power factor is sought among the dopings of 10¹⁷ to 10²¹ per cm³ that give the coefficient the carriers' own sign, and leave the Fermi level within 0.5 eV of the gap. At 300, 600 and 900 K it is still rising at one of those limits.", "The remaining notes are on the crystal's structure and ground state.", "The crystal lies 16 meV per atom above another structure of this formula, one from the Materials Project in space group P2_1/c."]}, "run_times": {"this_property": ["r²SCAN+SOC single point with band energies, 2 runs (30 atoms, 36 k-points): 19 s (bands at 19 k-points) and 52 s (bands at 41 k-points) on 16 vCPUs (AMD EPYC).", "r²SCAN+SOC single point with band energies, 2 runs (30 atoms, 36 k-points): 2.5 min (bands at 158 k-points) and 3.1 min (bands at 157 k-points) on 16 vCPUs (Intel Xeon).", "BoltzTraP2, band interpolation and Boltzmann transport, 3 runs (30 atoms, 32 bands): from 27 s (173 irreducible k-points) to 38 s (337 irreducible k-points) on 4 vCPUs (AMD EPYC), summing to 98 s.", "Together these used 1.9 vCPU-hours."]}}